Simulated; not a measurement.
{"formula": "Li2CdZnP2", "space_group": "R3m", "property": "relaxed structure and formation energy", "method": {"name": "r²SCAN", "program": "dft", "known_error": "On compounds other than oxides and halides in our tests, it missed measured formation enthalpies by 0.06 eV per atom and volumes by 1.6% on average. Its competing phases and elements may have used any of our builds. Put on one zero, their energies agreed within 0.13 meV per atom in nine of ten, but about one magnetic run in fifty ended in another state."}, "notes": ["A learned potential took the relaxation's first steps, and DFT finished it. No distortion of lower symmetry was looked for, except any that an order of spins or orbitals brings, so the crystal may be unstable against one.", "The hull is built from a list of measured and predicted phases of these elements, in the same method. Most of those were relaxed by a learned potential and then loosely by DFT, which in a few left the potential's cell as it was.", "A label such as Li1 counts that element's sites, in the structure's order.", "Our list of phases has no other structure of this formula, so none was compared.", "The relaxed crystal is itself among the listed phases, one from the Materials Project.", "The gap in r²SCAN is typically 20 to 30% too narrow, by our tests."], "structure": {"cell": {"a": 4.172, "c": 20.504}, "sites": [["Li", "3a", 0, 0, 0], ["Li", "3a", 0, 0, 0.4971], ["Cd", "3a", 0, 0, 0.2483], ["Zn", "3a", 0, 0, 0.7484], ["P", "3a", 0, 0, 0.3766], ["P", "3a", 0, 0, 0.8677]], "relaxed_in": "r²SCAN", "before_relaxation": {"source": "a calculated one from the Materials Project", "space_group": "R3m", "cell": {"a": 4.17, "c": 20.497}, "sites": [["Li", "3a", 0, 0, 0], ["Li", "3a", 0, 0, 0.4968], ["Cd", "3a", 0, 0, 0.2482], ["Zn", "3a", 0, 0, 0.7483], ["P", "3a", 0, 0, 0.3765], ["P", "3a", 0, 0, 0.8674]]}}, "values": {"formation_energy_eV_per_atom": -0.597, "energy_above_hull_meV_per_atom": 17, "cohesive_energy_eV_per_atom": 2.68, "band_gap_eV": 1.44, "gap_is_direct": true, "least_direct_gap_eV": 1.44, "density_g_per_cm3": 4.09, "volume_Å3_per_atom": 17.17, "magnetic_order": "none", "dimensions_of_bonding": 3, "is_polar": true, "nearest_neighbours_Å": {"Zn–P": 2.45, "Li–P": 2.47, "Cd–P": 2.6}, "neighbours": {"Li1": "4 P (3 at 2.57 and 1 at 2.71 Å), 3 Zn at 2.93 Å and 3 Cd at 2.97 Å [LiP₄ tetrahedron]", "Li2": "4 P (1 at 2.47 and 3 at 2.53 Å), 3 Zn at 2.94 Å and 3 Cd at 2.97 Å [LiP₄ tetrahedron]", "Cd": "4 P (3 at 2.60 and 1 at 2.63 Å) and 6 Li at 2.97 Å [CdP₄ tetrahedron]", "Zn": "4 P (1 at 2.45 and 3 at 2.53 Å) and 6 Li (3 at 2.93 and 3 at 2.94 Å) [ZnP₄ tetrahedron]", "P1": "4 Li (1 at 2.47 and 3 at 2.57 Å), 3 Zn at 2.53 Å and 1 Cd at 2.63 Å [PLi₄Zn₃Cd cube]", "P2": "1 Zn at 2.45 Å, 4 Li (3 at 2.53 and 1 at 2.71 Å) and 3 Cd at 2.60 Å [PZnLi₄Cd₃ cube]"}, "lowest_mixture_of_other_formulas": [{"formula": "LiCdP", "space_group": "F-43m", "share_of_atoms": 0.5, "formation_energy_eV_per_atom": -0.571, "structure_is_from": "OQMD"}, {"formula": "LiZnP", "space_group": "F-43m", "share_of_atoms": 0.5, "formation_energy_eV_per_atom": -0.656, "structure_is_from": "the Materials Project"}], "energy_above_that_mixture_meV_per_atom": 17}, "notes_on_the_results": {"notes": ["Through its 4 P, Li1 shares edges with 3 Cd and 3 Zn, and corners with 12 Li (Li–P–Li 108 to 110°) and 4 Zn. Through its 4 P, Li2 shares edges with 3 Cd and 3 Zn, and corners with 12 Li (Li–P–Li 108 to 111°) and 4 Cd. Through its 4 P, Cd shares edges with 6 Li, and corners with 4 Li, 6 Cd (Cd–P–Cd 107°) and 6 Zn. Through its 4 P, Zn shares edges with 6 Li, and corners with 4 Li, 6 Cd and 6 Zn (Zn–P–Zn 111°).", "The formation energy is relative to bcc Li, hcp Cd, hcp Zn and black P (measured enthalpies usually start from red P or else from white P, which lies higher).", "No moments survive from a start with parallel spins.", "The band gap is direct, at Γ."]}, "run_times": {"relaxation_and_ground_state": ["r²SCAN single point, 2 runs (6 atoms): 11 s (108 k-points, spin-polarised) and 12 s (392 k-points) on 4 vCPUs (Intel Xeon).", "r²SCAN relaxation (6 atoms, 108 k-points, 4 steps): 10 s on 4 vCPUs (Intel Xeon).", "r²SCAN single point with band energies, 2 runs (6 atoms, 108 k-points): 7 s (bands at 3 k-points) and 8 s (bands at 68 k-points) on 4 vCPUs (Intel Xeon).", "Together these used 3.2 vCPU-minutes."]}}